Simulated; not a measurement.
{"material": "amorphous Ba₃₇Zr₃₂La₃₁ oxide", "nominal_atomic_percent": {"Ba": 14.95, "La": 12.53, "O": 59.6, "Zr": 12.93}, "how_its_cells_were_made": "The learned potential PET-MAD-S 1.6 cooled 6 melts of about 101 atoms (starting temperature 4400 to 4500 K) at 96 to 99 K/ps, with its pressure corrected to DFT's, to 45% of their starting temperature, and then to 300 K in a few ps. VASP, in r²SCAN+rVV10 without spin, then relaxed each glass's atoms and volume at 0 K. Springs kept the hot anions from pairing. So fast a quench leaves more disorder than a real glass has, and the composition may really crystallise or unmix.", "cell": "Number 2 of 6. One cell's values scatter about the glass's.", "atoms_in_the_cell": {"Ba": 15, "La": 12, "O": 59, "Zr": 13}, "structure": {"method": "A learned potential's quench, last relaxed in r²SCAN+rVV10 by our DFT code.", "cubic_cell_side_angstrom": 11.98, "positions_angstrom": {"Ba": [[10.94, 9.72, 7.88], [9.53, 3.75, 7.8], [3.56, 6.13, 9.39], [9.77, 10.04, 3.98], [3.38, 6.54, 1.18], [9.36, 6.51, 5.0], [1.39, 9.02, 11.16], [9.55, 9.71, 11.87], [2.08, 9.83, 3.98], [6.14, 8.82, 11.2], [0.13, 1.18, 5.42], [1.54, 3.86, 3.21], [6.19, 3.8, 2.89], [4.51, 11.9, 11.22], [8.18, 1.73, 11.69]], "La": [[8.69, 6.85, 9.52], [0.81, 6.62, 5.81], [3.48, 9.13, 7.76], [11.82, 0.56, 10.12], [5.12, 11.54, 5.87], [0.36, 0.41, 1.71], [3.85, 3.08, 5.8], [7.79, 1.42, 5.48], [7.1, 8.66, 6.79], [11.61, 4.21, 11.72], [2.9, 2.88, 11.91], [8.88, 5.93, 1.26]], "O": [[2.94, 11.01, 6.52], [7.1, 4.36, 0.45], [11.55, 2.26, 3.05], [1.92, 2.4, 6.96], [9.86, 8.02, 2.37], [7.51, 3.23, 9.55], [4.29, 4.78, 11.43], [7.95, 6.23, 7.19], [2.85, 5.36, 5.04], [8.68, 10.44, 6.84], [6.91, 11.39, 10.6], [5.79, 0.98, 1.47], [3.88, 3.01, 2.18], [11.77, 8.3, 4.48], [2.13, 1.82, 9.62], [0.0, 11.31, 3.72], [5.53, 5.16, 5.32], [5.12, 9.12, 5.46], [0.47, 2.0, 11.93], [8.07, 1.8, 3.09], [9.72, 2.52, 5.27], [1.71, 4.54, 0.82], [11.15, 6.12, 0.97], [5.76, 10.16, 7.96], [1.58, 7.66, 8.49], [8.7, 4.76, 3.38], [1.29, 4.94, 9.87], [7.52, 8.31, 4.42], [0.5, 11.96, 7.88], [8.08, 9.05, 9.16], [8.94, 11.67, 1.48], [2.67, 8.0, 5.76], [4.39, 1.26, 7.47], [10.81, 7.12, 7.35], [7.2, 11.19, 4.26], [1.39, 8.18, 1.83], [2.78, 0.53, 1.29], [11.11, 8.07, 10.0], [11.35, 2.67, 9.18], [6.57, 9.9, 1.74], [0.24, 4.84, 7.39], [11.85, 10.99, 11.87], [10.39, 5.33, 9.85], [4.56, 11.04, 3.49], [5.27, 2.31, 10.45], [6.36, 5.87, 9.47], [6.95, 3.29, 6.84], [4.99, 6.99, 7.16], [9.73, 3.47, 1.1], [11.83, 5.7, 3.83], [7.1, 0.74, 7.72], [9.62, 11.62, 9.61], [4.74, 3.98, 8.08], [3.76, 8.05, 11.09], [2.81, 10.91, 9.36], [5.42, 1.73, 4.56], [8.09, 7.36, 11.66], [2.62, 1.52, 4.24], [4.75, 7.51, 3.28]], "Zr": [[5.94, 9.19, 3.56], [5.96, 2.27, 8.47], [2.47, 0.43, 8.04], [11.73, 7.3, 2.56], [6.2, 5.24, 7.26], [9.69, 3.0, 3.1], [7.82, 11.09, 8.82], [11.89, 6.5, 8.96], [6.11, 4.31, 10.77], [3.99, 1.05, 2.84], [7.18, 11.82, 2.33], [4.25, 6.84, 5.18], [1.08, 3.39, 8.56]]}}, "density": {"method": "The volume that VASP's r²SCAN+rVV10 gave after the learned potential's quench.", "known_error": "It was 4% from the measured density (root mean square) in 45 oxide glasses and dense films.", "g_per_cm3": 5.66}, "thermal_conductivity": {"method": "Calculated by the harmonic theory of Allen and Feldman, in r²SCAN+rVV10 without spin, by our plane-wave PAW DFT code. That relaxed the cell's atoms again at its volume, to 0.003 eV/Å, and found its force constants by perturbation theory, at 500 eV and Γ. They were interpolated to 4×4×4 wavevectors, with the long-ranged forces of the Born charges. A mode's diffusivity sums its couplings to the others by the heat flux, and we gave that sum's delta function a Gaussian's standard deviation of 0.84 meV, which is four spacings of the lower half of the modes. The modes have Bose–Einstein statistics, and the structure is frozen at every temperature. Anharmonicity, the long free paths of sound waves, any electrons' heat and a film's interfaces are left out.", "known_error": "It usually reads low, and it failed its check on films. For about 55 bulk oxide glasses at room temperature, it gave a median 0.8 of the measured value, and 0.65 to 1.1 for eight in ten. About a quarter of those were measured as diffusivities, which we multiplied by our own heat capacities. For 19 oxide and nitride films the median was 0.8 too, but that range was 0.5 to 1.6, and it predicted the changes between one laboratory's films no better than assuming none. In–Zn and In–Ga–Zn oxides read 0.45 to 0.75, and no oxide of Hf or Zr could be checked. Other temperatures are nearly unchecked, and the cold values can be much lower still, as Si₃N₄'s was at 100 K.", "at_300_k_w_per_m_k": 0.633, "along_x_y_and_z_at_300_k_w_per_m_k": [0.65, 0.664, 0.586], "by_temperature_w_per_m_k": {"100 K": 0.366, "150 K": 0.476, "200 K": 0.551, "250 K": 0.6, "300 K": 0.633, "400 K": 0.672, "500 K": 0.693, "600 K": 0.705}}, "dielectric_response": {"method": "Perturbation theory in r²SCAN+rVV10 by our DFT code, on a shifted 2×2×2 mesh, with the ions' part from the harmonic modes at Γ. One soft mode can dominate that part in a cell.", "known_error": "These weren't themselves checked against measurements. In 356 oxide cells both constants were a median 2% above those of a method in VASP, whose static constant erred by about 25% against measured oxides. That one was 1.6 to 1.8 times too high for five of nine films with much La or Zr, and only 0.4 to 0.6 of the four highest measured constants, those of Nb₂O₅, SrTa₂O₆, LaLuO₃ and a bismuth borate.", "electronic_dielectric_constant": 3.98, "static_dielectric_constant": 19.4, "mean_born_charges_e": {"Ba": 2.74, "La": 4.01, "O": -2.52, "Zr": 4.56}}, "run_times": ["r²SCAN+rVV10 relaxation, perturbation theory with a field and Allen–Feldman sums in our DFT code (99 atoms): 658 s on 16 vCPUs (AMD EPYC)."]}